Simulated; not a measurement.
{"formula": "La3GeP", "space_group": "Pmmn", "property": "Bader charges", "method": {"name": "r²SCAN+rVV10, with Bader's analysis of the density", "program": "our DFT code", "known_error": "In our tests on over 100 crystals, our DFT code's and VASP's mean charges of an element differed by 0.01 e in the median, and by about 0.3 e at most, in perchlorates, where our DFT code's match a calculation with all the electrons."}, "notes": ["A Bader charge is not an oxidation state: in a salt it's usually smaller, and in an alloy it also counts how the atoms share the space.", "Our own script averages the atoms' charges, and gives any maximum of the density on a bond between two like atoms of a non-metal or metalloid to those atoms.", "Electrons between the atoms, as in an electride, count as an atom's unless the density has a maximum there.", "The remaining notes are on the crystal's structure and ground state.", "r²SCAN+rVV10 can give a metal moments that are too large, or that the real one lacks, and can choose the wrong order."], "caution": "The crystal's structure or ground state is in some doubt; see the notes after the results.", "structure": {"origin_choice": 2, "cell": {"a": 4.379, "b": 6.982, "c": 9.628}, "sites": [["La", "2a", 0.25, 0.25, 0.0688], ["La", "4e", 0.25, 0.0229, 0.6639], ["Ge", "2b", 0.25, 0.75, 0.1491], ["P", "2a", 0.25, 0.25, 0.3923]], "relaxed_in": "r²SCAN+rVV10", "starting_structure": "a calculated one from the Alexandria database"}, "values": {"mean_charges_e": {"La": 1.27, "Ge": -1.93, "P": -1.88}, "mean_basin_volumes_Å3": {"La": 26.1, "Ge": 38.2, "P": 30.8}}, "ground_state": {"method": "r²SCAN+rVV10", "program": "our DFT code", "energy_above_hull_meV_per_atom": 65, "magnetic_order": "ferromagnetic", "kind_of_order_is_decided_in_this_method": false}, "notes_on_the_results": {"notes": ["The remaining notes are on the crystal's structure and ground state.", "The magnetic order is undecided, since a rougher run with opposed spins, which are slight within the atomic spheres, ended near or below parallel spins and wasn't followed up."]}, "run_times": {"this_property": ["Our DFT code, r²SCAN+rVV10 single point with Bader charges (10 atoms, 320 k-points, spin-polarised): 74 s on 16 vCPUs (Intel Xeon)."]}}